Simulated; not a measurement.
{"case": "Cl as an interstitial at the interface of TiN(111) on 4H-SiC(0001)", "method": "The results below are calculated by density functional theory, and not measured. Each follows the name of its functional. The learned potential PET-MAD relaxed 109 starting structures. From its lowest, the roomiest holes, forms found in other regions and displacements of the best, r²SCAN in our DFT code (PAW, 500 eV, Gaussian smearing of 0.1 eV) relaxed 25 to 0.02 eV/Å on a shifted 4×4 k-mesh, and gave the listed sites' values on 8×8. The slab has a dipole correction. Its two ends are held, at the distance that PET-MAD's relaxation or else the clean cell gave, unless r²SCAN's stress across it was over 0.3 GPa and so reset that. HSE06, also in our DFT code, ran on the whole cell at r²SCAN's structures. Its value is its difference from r²SCAN on 5×5, added to r²SCAN's. Taking that on 4×4 instead moves the energies and shifts that are given by up to 0.02 eV. For 3 of HSE06's sites our DFT code warned that a state with a gap or unpaired electrons might lie lower, which wasn't pursued. Band edges are the bulk crystal's in the same functional, placed in the cell by the potential at its atoms. For the lower density, only each region's lowest site, and any undistorted rival of a distorted one, were relaxed again by r²SCAN in a wider cell, with spin where they had it and values on 3×3. The meshes leave a change of under about 0.03 eV between the densities unresolved. A site has spin only where a moment is given. Nothing has spin–orbit coupling.", "check_against_measurements": "Too few measurements were found to check this method on compounds: r²SCAN missed 5 measured shifts of the barrier, all but one by hydrogen at an unknown density, by 0.06 eV (root mean square), against 0.14 eV for guessing no change. At contacts on Si and Ge the same method failed its checks of both segregation energies and shifts. No measurement tested a segregation or partition energy at a contact on a compound, which site is lowest, the barriers themselves, or any value in HSE06 or at the lower density.", "numerical_checks": "In 24 cases at contacts, r²SCAN single points in VASP came within 0.08 eV of our DFT code's for one segregation energy each and any shift, and a finer k-mesh moved those by up to 0.04 eV. A longer search found no lower site for that energy but for a form of Se in Si that only a dense sheet can take. A slab thinner by a fifth moved four dopants' energies at one contact by up to 0.07 eV from the semiconductor's interior and 0.13 eV from the metal's.", "limits": "This is one ordered interface at 0 K, with one dopant atom in each cell. It has no steps, dislocations, vacancies, clusters or second phases, which can dominate a real sample, and nothing tests whether so much of the dopant would dissolve.", "interface": "Calculated figures here are r²SCAN's, unless another method is named. TiN (rock salt, space group Fm-3m, with a = 4.23 Å before straining) is laid with its (111) face on 4H-SiC(0001), and its [−1 0 1] direction along the semiconductor's [1 1 −2 0]. The semiconductor has r²SCAN's own lattice, and the contact is strained to fit it, by +2.8% both along that direction and across it. That leaves it under a mean tension of 10.3 GPa, which a relaxed film lacks. That stress lowers a dopant's energy inside the contact by about 0.32 eV for each 5 Å³ that it adds, and does the opposite for one that shrinks the crystal. This orientation was picked because it fits a small cell, and needn't be the one in which a real film grows. The 4H-SiC ends in a plane of 4 Si. The next plane has 4 N, and the one over it 4 Ti. The bonds from the semiconductor to the contact, up to 1.2 times the sum of the covalent radii, are 4 Si–N of 1.74 Å. The slab has 23 Å of the semiconductor under 17 Å of the contact. The contact's far face is held on the strained crystal's sites, and is bare. Hydrogen closes every bond of the semiconductor's far face. A thick or doped crystal would screen the semiconductor's polarisation, but this slab doesn't, so an electron's energy falls by 0.025 eV for each Å of depth. The learned potential PET-MAD searched over where the contact begins and how the two lie, and r²SCAN relaxed 4 of its lowest structures. The lowest of those was taken, with chemical potentials in the middle of their range. Short anneals with that potential then found no lower arrangement of the same atoms. The search may have missed a lower structure, and kept only abrupt ones, so any mixing or further reaction of the two crystals is left out. The structure wasn't compared with a measured one.", "definitions": "The segregation energy is that of the cell with Cl on the lowest site found at the interface, less that with it on the lowest found in one side's interior, both as an interstitial. It is negative where the dopant prefers the interface, which reaches from about 2.4 Å under the boundary to 3.8 Å over it. The boundary is the height at which 4H-SiC, below, meets TiN. The energies in sites count from that lowest site at the interface. Every cell is neutral and has one dopant, so in an interior too the dopants form a sheet. Its carriers can pass to the other side, 1 to 2 nm away, so that reference isn't a bulk crystal's at a set Fermi level. The shift is the doped cell's barrier for electrons less the clean cell's, from the electrostatic potential at the deep atoms of each side, so that it includes any band bending in the first 1 to 2 nm. The barrier for holes changes by as much the other way. A barrier lies between the Fermi level and a band edge of bulk 4H-SiC, and is negative where the Fermi level is in that band. It wasn't tried in place of C, Si, N or Ti, where it may lie lower.", "warnings": ["In r²SCAN the fit leaves TiN under a mean tension of 10.3 GPa, which can move a misfitting dopant's energy there by tenths of an eV from a relaxed film's.", "Some of these results are doubtful; see the notes after them."], "dopant_density_in_1e14_per_cm2": 3.05, "segregation_energy_eV": {"from the interior of 4H-SiC": {"r2SCAN": -1.81, "HSE06": -1.85}, "from the interior of TiN": {"r2SCAN": -0.79, "HSE06": -0.65}}, "electron_barrier_shift_eV": {"r2SCAN": -1.06, "HSE06": -1.11}, "lowest_site_at_the_interface": {"relaxed_in": "r2SCAN", "place": "the interface", "sort": "as an interstitial", "height_over_the_boundary_A": 0.5, "neighbours": "1 Si at 1.98 Å, 1 N at 2.16 Å and 3 Ti at 2.45 Å", "largest_move_of_another_atom_A": 1.6}, "partition_energy_eV": {"inside TiN less inside 4H-SiC": {"r2SCAN": -1.02, "HSE06": -1.2}}, "barriers_eV": {"r2SCAN": {"clean": {"for electrons": 1.69, "for holes": 0.91}, "doped": {"for electrons": 0.63, "for holes": 1.97}}, "HSE06": {"clean": {"for electrons": 1.76, "for holes": 1.37}, "doped": {"for electrons": 0.65, "for holes": 2.48}}}, "at_a_lower_density_in_r2SCAN": {"dopant_density_in_1e14_per_cm2": 0.76, "segregation_energy_eV": {"from the interior of 4H-SiC": -2.9, "from the interior of TiN": -1.21}, "electron_barrier_shift_eV": -0.31, "neighbours_at_the_interface": "1 Si at 1.99 Å, 1 N at 2.19 Å and 3 Ti at 2.42 Å"}, "sites": [{"relaxed_in": "r2SCAN", "place": "the interior of 4H-SiC", "sort": "as an interstitial", "height_over_the_boundary_A": -15.0, "neighbours": "1 C at 1.70 Å and 2 Si at 2.04 to 2.31 Å", "largest_move_of_another_atom_A": 0.8, "counts_as_the_interface": false, "energy_eV": {"r2SCAN": 1.88}, "raises_the_upper_ends_levels_against_the_lowers_by_eV": {"r2SCAN": 0.84}}, {"relaxed_in": "r2SCAN", "place": "the interior of 4H-SiC", "sort": "as an interstitial", "height_over_the_boundary_A": -9.9, "neighbours": "1 C at 1.69 Å and 2 Si at 2.04 to 2.32 Å", "largest_move_of_another_atom_A": 0.8, "counts_as_the_interface": false, "energy_eV": {"r2SCAN": 1.81, "HSE06": 1.85}, "raises_the_upper_ends_levels_against_the_lowers_by_eV": {"r2SCAN": 0.96}}, {"relaxed_in": "r2SCAN", "place": "the interface", "sort": "as an interstitial", "height_over_the_boundary_A": -2.4, "neighbours": "1 C at 1.68 Å and 1 Si at 2.00 Å", "largest_move_of_another_atom_A": 0.8, "counts_as_the_interface": true, "energy_eV": {"r2SCAN": 1.64}, "electron_barrier_shift_eV": {"r2SCAN": -1.4}}, {"relaxed_in": "r2SCAN", "place": "the interface", "sort": "as an interstitial", "height_over_the_boundary_A": 0.5, "neighbours": "1 Si at 1.98 Å, 1 N at 2.16 Å and 3 Ti at 2.45 Å", "largest_move_of_another_atom_A": 1.6, "counts_as_the_interface": true, "energy_eV": {"r2SCAN": 0.0, "HSE06": 0.0}, "electron_barrier_shift_eV": {"r2SCAN": -1.06, "HSE06": -1.11}}, {"relaxed_in": "r2SCAN", "place": "the interface", "sort": "as an interstitial", "height_over_the_boundary_A": 0.7, "neighbours": "2 N at 1.68 to 2.12 Å, 2 Ti at 2.14 to 2.43 Å and 1 Si at 2.34 Å", "largest_move_of_another_atom_A": 0.6, "counts_as_the_interface": true, "energy_eV": {"r2SCAN": 1.21}, "electron_barrier_shift_eV": {"r2SCAN": -0.51}}, {"relaxed_in": "r2SCAN", "place": "the interface", "sort": "as an interstitial", "height_over_the_boundary_A": 1.1, "neighbours": "3 N at 2.09 Å and 3 Ti at 2.16 to 2.17 Å", "counts_as_the_interface": true, "energy_eV": {"r2SCAN": 2.01}, "electron_barrier_shift_eV": {"r2SCAN": -0.3}}, {"relaxed_in": "r2SCAN", "place": "the interior of TiN", "sort": "as an interstitial", "height_over_the_boundary_A": 10.8, "neighbours": "6 Ti at 2.28 to 2.60 Å and 1 N at 2.30 Å", "largest_move_of_another_atom_A": 1.7, "counts_as_the_interface": false, "energy_eV": {"r2SCAN": 0.79, "HSE06": 0.65}}], "change_in_an_electrons_potential_energy": {"about": "In r²SCAN, with the dopant on that lowest site: the median over the other atoms in slices of 4 Å, against the deep atoms of 4H-SiC.", "height_over_the_boundary_A": [-24, -22, -18, -15, -10, -5, -2, 2, 6, 10, 14, 17], "eV": [0.0, 0.0, 0.0, 0.0, 0.0, -0.02, 0.02, 1.02, 1.05, 1.07, 1.05, 1.05]}, "structures": {"about": "Cartesian positions in Å, both relaxed in r²SCAN. The doped one has the lowest site at the interface, and began from PET-MAD's relaxed structure. Atoms count from 1.", "cell": [[6.1552, 0.0, 0.0], [-3.0776, 5.3306, 0.0], [0.0, 0.0, 55.9208]], "boundary_z": 31.73, "held_atoms": [1, 2, 9, 10, 17, 18, 25, 26, 33, 34, 35, 36, 122, 123, 129, 130, 136, 137, 143, 144], "clean": ["C 6.137 0.005 7.600", "Si 1.521 4.447 8.190", "C 1.520 4.447 10.075", "Si -0.019 3.559 10.710", "C -0.019 3.559 12.601", "Si 1.519 4.447 13.229", "C 1.519 4.448 15.113", "Si 6.135 0.005 15.748", "C 4.598 2.671 7.600", "Si 3.059 1.782 8.190", "C 3.059 1.782 10.075", "Si 1.520 0.894 10.710", "C 1.520 0.894 12.601", "Si 3.058 1.782 13.229", "C 3.058 1.782 15.113", "Si 4.596 2.671 15.748", "C 3.059 0.005 7.600", "Si -1.557 4.447 8.190", "C -1.557 4.447 10.075", "Si 3.059 3.559 10.710", "C 3.058 3.559 12.601", "Si -1.558 4.447 13.229", "C -1.559 4.448 15.113", "Si 3.058 0.005 15.748", "C 1.521 2.671 7.600", "Si -0.018 1.782 8.190", "C -0.019 1.782 10.075", "Si 4.598 0.894 10.710", "C 4.597 0.894 12.601", "Si -0.019 1.782 13.229", "C -0.020 1.782 15.113", "Si 1.519 2.671 15.748", "H 6.137 0.005 6.500", "H 4.598 2.671 6.500", "H 3.059 0.005 6.500", "H 1.521 2.671 6.500", "C 6.135 0.006 17.639", "Si 1.518 4.448 18.267", "C 1.518 4.448 20.151", "Si -0.021 3.559 20.786", "C 4.596 2.671 17.639", "Si 3.057 1.782 18.267", "C 3.057 1.782 20.151", "Si 1.518 0.894 20.786", "C 3.057 0.006 17.639", "Si -1.559 4.448 18.267", "C -1.560 4.448 20.151", "Si 3.056 3.559 20.786", "C 1.518 2.671 17.639", "Si -0.021 1.782 18.267", "C -0.021 1.782 20.151", "Si 4.595 0.894 20.786", "C -0.022 3.559 22.677", "Si 1.517 4.448 23.305", "C 1.517 4.448 25.190", "Si 6.133 0.006 25.824", "C 6.132 0.006 27.715", "Si 1.516 4.448 28.343", "C 1.515 4.448 30.231", "Si -0.024 3.560 30.852", "C 4.595 0.894 22.677", "Si -0.022 1.782 23.305", "C -0.022 1.782 25.190", "Si 1.516 2.671 25.824", "C 1.516 2.671 27.715", "Si -0.023 1.782 28.343", "C -0.024 1.783 30.231", "Si 4.592 0.894 30.852", "N 1.515 0.894 32.596", "Ti 4.602 2.665 33.659", "N -0.021 1.781 34.875", "Ti 3.051 3.561 36.077", "N 4.598 2.668 37.286", "N 3.054 3.559 32.596", "Ti 3.063 0.000 33.658", "N 1.518 4.446 34.875", "Ti 1.512 0.896 36.078", "N 3.059 0.002 37.286", "C 3.056 3.559 22.677", "Si -1.561 4.448 23.305", "C -1.561 4.448 25.190", "Si 3.055 0.006 25.824", "C 3.055 0.006 27.715", "Si -1.562 4.448 28.343", "C -1.563 4.448 30.231", "Si 3.054 3.560 30.852", "C 1.517 0.894 22.677", "Si 3.056 1.782 23.305", "C 3.055 1.782 25.190", "Si 4.594 2.671 25.824", "C 4.593 2.671 27.715", "Si 3.055 1.782 28.343", "C 3.054 1.783 30.231", "Si 1.515 0.894 30.852", "N 4.593 0.894 32.596", "Ti 1.524 2.666 33.659", "N 3.057 1.781 34.875", "Ti -0.027 3.561 36.078", "N 1.520 2.668 37.286", "N -0.023 3.559 32.596", "Ti 6.141 0.000 33.659", "N -1.560 4.446 34.875", "Ti 4.589 0.895 36.077", "N 6.136 0.002 37.286", "Ti 3.063 1.777 38.473", "N 4.599 0.890 39.678", "Ti 1.517 2.669 40.882", "Ti 1.524 4.442 38.473", "N 3.060 3.555 39.678", "Ti 3.056 0.003 40.882", "Ti -0.015 1.777 38.473", "N 1.521 0.890 39.678", "Ti 4.595 2.669 40.882", "Ti -1.554 4.442 38.473", "N -0.017 3.555 39.678", "Ti 6.134 0.003 40.882", "N 3.059 1.778 42.073", "Ti -0.010 3.550 43.275", "N 1.521 2.666 44.483", "Ti -1.568 4.449 45.692", "N -0.014 3.552 46.840", "Ti 3.063 5.329 48.221", "N -1.553 4.441 49.421", "N 1.521 4.444 42.073", "Ti 1.529 0.885 43.275", "N 3.060 0.001 44.483", "Ti -0.029 1.784 45.692", "N 1.525 0.887 46.840", "Ti 4.602 2.664 48.221", "N -0.014 1.775 49.421", "N -0.018 1.778 42.073", "Ti 3.068 3.550 43.275", "N 4.599 2.666 44.483", "Ti 1.510 4.449 45.692", "N 3.064 3.552 46.840", "Ti -0.015 5.329 48.221", "N 1.524 4.441 49.421", "N -1.557 4.444 42.073", "Ti 4.607 0.885 43.275", "N 6.138 0.001 44.483", "Ti 3.049 1.784 45.692", "N 4.603 0.887 46.840", "Ti 1.524 2.664 48.221", "N 3.063 1.775 49.421"], "doped": ["C 6.137 0.005 7.227", "Si 1.521 4.447 7.817", "C 1.522 4.446 9.702", "Si -0.016 3.558 10.337", "C -0.015 3.557 12.228", "Si 1.524 4.445 12.855", "C 1.525 4.444 14.740", "Si 6.142 0.002 15.374", "C 4.598 2.671 7.227", "Si 3.059 1.782 7.817", "C 3.061 1.781 9.702", "Si 1.523 0.892 10.337", "C 1.524 0.891 12.228", "Si 3.063 1.780 12.855", "C 3.064 1.779 14.740", "Si 4.603 2.667 15.375", "C 3.059 0.005 7.227", "Si -1.557 4.447 7.817", "C -1.555 4.446 9.702", "Si 3.061 3.558 10.337", "C 3.063 3.557 12.228", "Si -1.553 4.445 12.855", "C -1.552 4.444 14.740", "Si 3.065 0.002 15.375", "C 1.521 2.671 7.227", "Si -0.018 1.782 7.817", "C -0.016 1.781 9.702", "Si 4.600 0.892 10.337", "C 4.602 0.891 12.228", "Si -0.015 1.780 12.855", "C -0.013 1.779 14.740", "Si 1.526 2.667 15.375", "H 6.137 0.005 6.127", "H 4.598 2.671 6.127", "H 3.059 0.005 6.127", "H 1.521 2.671 6.127", "C 6.143 0.001 17.265", "Si 1.528 4.443 17.893", "C 1.529 4.443 19.778", "Si -0.010 3.554 20.409", "C 4.605 2.667 17.266", "Si 3.066 1.778 17.894", "C 3.067 1.777 19.779", "Si 1.529 0.889 20.413", "C 3.066 0.001 17.266", "Si -1.551 4.443 17.893", "C -1.550 4.443 19.778", "Si 3.067 3.554 20.413", "C 1.527 2.667 17.266", "Si -0.012 1.778 17.893", "C -0.011 1.777 19.778", "Si 4.606 0.889 20.413", "C -0.009 3.553 22.297", "Si 1.526 4.440 22.930", "C 1.525 4.438 24.814", "Si 6.147 -0.001 25.417", "C 6.148 -0.002 27.280", "Si 1.567 4.461 27.952", "C 1.581 4.469 29.835", "Si -0.007 3.551 30.041", "C 4.607 0.888 22.306", "Si -0.009 1.780 22.930", "C -0.008 1.782 24.814", "Si 1.534 2.663 25.461", "C 1.535 2.662 27.362", "Si -0.008 1.734 27.952", "C -0.007 1.717 29.835", "Si 4.598 0.893 30.622", "N 1.541 0.891 32.382", "Ti 4.530 2.614 33.615", "N -0.008 1.527 34.905", "Ti 3.066 3.582 36.033", "N 4.626 2.672 37.273", "N 3.071 3.541 32.382", "Ti 3.073 0.091 33.616", "N 1.746 4.564 34.904", "Ti 1.502 0.874 36.033", "N 3.070 -0.023 37.273", "C 3.068 3.553 22.306", "Si -1.544 4.440 22.930", "C -1.542 4.438 24.814", "Si 3.069 0.002 25.461", "C 3.070 0.003 27.363", "Si -1.582 4.461 27.953", "C -1.595 4.469 29.835", "Si 3.071 3.539 30.623", "C 1.530 0.888 22.306", "Si 3.069 1.776 22.935", "C 3.069 1.776 24.822", "Si 4.605 2.663 25.461", "C 4.605 2.662 27.363", "Si 3.070 1.775 28.037", "C 3.070 1.775 29.947", "Si 1.543 0.893 30.623", "N 4.600 0.892 32.381", "Ti 1.608 2.619 33.616", "N 3.066 1.777 34.836", "Ti -0.009 3.552 36.040", "N 1.514 2.672 37.274", "N -0.013 3.554 34.185", "Ti 6.148 -0.003 33.543", "N -1.764 4.565 34.907", "Ti 4.627 0.875 36.028", "N 6.146 -0.002 37.300", "Ti 3.072 1.773 38.491", "N 4.604 0.888 39.676", "Ti 1.531 2.662 40.873", "Ti 1.524 4.435 38.491", "N 3.068 3.548 39.676", "Ti 3.072 -0.004 40.876", "Ti -0.008 1.782 38.491", "N 1.532 0.888 39.676", "Ti 4.610 2.660 40.876", "Ti -1.535 4.432 38.494", "N -0.010 3.552 39.682", "Ti 6.148 -0.003 40.873", "N 3.065 1.776 42.075", "Ti -0.015 3.554 43.272", "N 1.525 2.664 44.483", "Ti -1.551 4.440 45.690", "N -0.015 3.553 46.840", "Ti 3.063 5.329 48.221", "N -1.553 4.441 49.421", "N 1.530 4.439 42.073", "Ti 1.523 0.891 43.278", "N 3.066 0.001 44.483", "Ti -0.012 1.776 45.689", "N 1.525 0.887 46.840", "Ti 4.602 2.664 48.221", "N -0.014 1.775 49.421", "N -0.009 1.773 42.072", "Ti 3.060 3.554 43.278", "N 4.602 2.662 44.483", "Ti 1.525 4.439 45.689", "N 3.064 3.552 46.840", "Ti -0.015 5.329 48.221", "N 1.524 4.441 49.421", "N -1.550 4.440 42.074", "Ti 4.602 0.888 43.278", "N 6.143 -0.001 44.483", "Ti 3.067 1.774 45.699", "N 4.599 0.889 46.839", "Ti 1.524 2.664 48.221", "N 3.063 1.775 49.421", "Cl -0.007 3.551 32.026"]}, "notes_on_the_results": {"warnings": ["The clean cell has a built-in field, so its band edges are followed to the boundary, and in r²SCAN its barriers change by 0.02 eV for each Å by which that is placed differently.", "In r²SCAN the segregation energy from 4H-SiC changes by −1.09 eV at the lower density, so the main value isn't a lone dopant's.", "In r²SCAN the segregation energy from TiN changes by −0.42 eV at the lower density, so the main value isn't a lone dopant's."]}, "run_times": ["r²SCAN relaxation in our DFT code, 63 runs (144 to 145 atoms): 103 to 2,495 s each on 16 vCPUs (AMD EPYC, Intel Xeon).", "search of the dopant's sites with the learned potential PET-MAD (144 atoms): 442 s on 16 vCPUs (AMD EPYC).", "r²SCAN single point in our DFT code, 17 runs (144 to 145 atoms): 98 to 515 s each on 16 vCPUs (AMD EPYC).", "r²SCAN single point in our DFT code, 5 runs (145 to 577 atoms): 286 to 1,054 s each on 32 vCPUs (AMD EPYC).", "HSE06 single point in our DFT code, 8 runs (144 to 145 atoms): 294 to 537 s each on 32 vCPUs (AMD EPYC).", "r²SCAN relaxation in our DFT code, 4 runs (576 to 577 atoms): 274 to 1,468 s each on 32 vCPUs (AMD EPYC).", "r²SCAN band edges of a bulk crystal in our DFT code, 2 runs (8 atoms): 7 s each on 16 vCPUs (AMD EPYC).", "HSE06 band edges of a bulk crystal in our DFT code (8 atoms): 13 s on 16 vCPUs (AMD EPYC)."]}